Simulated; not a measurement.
{"formula": "CsCdInBr4", "space_group": "P2_1/m", "property": "electric field gradients and quadrupole couplings", "method": {"name": "r²SCAN+rVV10", "program": "dft", "known_error": "In our tests on 74 crystals, 83 quadrupole couplings of various elements lay typically 10% from the measured ones, and within 25% four times in five, though small ones can be far off."}, "notes": ["The gradients are for atoms at rest. Vzz is the tensor's principal value of largest size. A coupling is the size of eQVzz/h, for the isotope's tabulated quadrupole moment Q (Stone, IAEA, INDC(NDS)-0833, 2021). A site's number counts its element's sites in the structure's order.", "Spin–orbit coupling is left out, which can move the gradients at and beside In. In our tests it moved some heavy elements' by next to nothing, and Bi's in Bi₂Se₃ by over half.", "The remaining notes are on the crystal's structure and ground state.", "The gap of a halide in r²SCAN+rVV10 is typically 25 to 35% too narrow, by our tests."], "caution": "Some of these results are doubtful; see the notes after them.", "values": {"sites": {"Cs": {"Vzz_1e21_V_per_m2": 1.27, "asymmetry": 0.53, "isotope": "133Cs", "quadrupole_coupling_size_MHz": 0.105, "highest_NQR_line_MHz": 0.022}, "Cd": {"Vzz_1e21_V_per_m2": -4.95, "asymmetry": 0.38}, "In": {"Vzz_1e21_V_per_m2": -5.19, "asymmetry": 0.34, "isotope": "115In", "quadrupole_coupling_size_MHz": 96.8, "highest_NQR_line_MHz": 16.0}, "Br1": {"Vzz_1e21_V_per_m2": 25.3, "asymmetry": 0.12, "Vzz_axis": "towards a neighbouring Cd", "isotope": "79Br", "quadrupole_coupling_size_MHz": 189, "highest_NQR_line_MHz": 94.8}, "Br2": {"Vzz_1e21_V_per_m2": 18.6, "asymmetry": 0.67, "Vzz_axis": "towards a neighbouring Cd", "isotope": "79Br", "quadrupole_coupling_size_MHz": 139, "highest_NQR_line_MHz": 74.6}, "Br3": {"Vzz_1e21_V_per_m2": 16.2, "asymmetry": 0.94, "Vzz_axis": "towards a neighbouring Cd", "isotope": "79Br", "quadrupole_coupling_size_MHz": 121, "highest_NQR_line_MHz": 68.6}}}, "structure": {"cell": {"a": 6.473, "b": 7.702, "c": 11.022, "beta": 115.22}, "sites": [["Cs", "2e", 0.1957, 0.25, 0.4198], ["Cd", "2e", 0.6997, 0.25, 0.8034], ["In", "2e", 0.3702, 0.25, 1.0177], ["Br", "2e", 0.8571, 0.25, 0.6255], ["Br", "2e", 0.9231, 0.25, 0.0629], ["Br", "4f", 0.5719, 0.0204, 0.2634]], "relaxed_in": "r²SCAN+rVV10", "starting_structure": "a calculated one from the Alexandria database"}, "ground_state": {"method": "r²SCAN+rVV10", "program": "dft", "energy_above_hull_meV_per_atom": 52, "magnetic_order": "none"}, "notes_on_the_results": {"notes": ["By Löwdin's projections, Br1's p orbital along the axis of Vzz holds 1.74 electrons, and the two across it 1.89 each on average; Br2's p orbital along the axis of Vzz holds 1.76 electrons, and the two across it 1.86 each on average; Br3's p orbital along the axis of Vzz holds 1.78 electrons, and the two across it 1.84 each on average. These counts move charge from anions to cations, so they compare only between sites with like neighbours, and to about 0.03 electron. In our tests an imbalance of under 0.2 electron followed the gradient poorly.", "Where the asymmetry is near 1, Vzz's sign and axis say little.", "The remaining notes are on the crystal's structure and ground state.", "The crystal's relaxation moved far from the starting structure."]}, "run_times": {"this_property": ["r²SCAN+rVV10 single point with electric field gradients (14 atoms, 90 k-points): 12 s on 16 vCPUs (Intel Xeon).", "r²SCAN+rVV10 single point (14 atoms, 90 k-points): 17 s on 16 vCPUs (Intel Xeon).", "Together these used 7.7 vCPU-minutes."]}}